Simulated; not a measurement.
{"formula": "EuZn2P2", "space_group": "P-3m1", "property": "relaxed structure and ground state", "method": {"name": "r²SCAN+rVV10", "program": "dft", "in_general": "The crystal is relaxed with density functional theory in a plane-wave PAW code, using r²SCAN+rVV10, with spin. That is r²SCAN, a meta-GGA functional, with the nonlocal rVV10 term for dispersion forces. DFT starts from a learned potential's guess (PET-MAD or PET-OMat) where that lies near the starting structure, and from the starting structure too where the guess goes far. A few collinear magnetic orders are tried wherever a moment survives, and the relaxation keeps the starting symmetry unless such an order lowers it. All this is at 0 K, for perfectly ordered crystals, without zero-point energy, spin–orbit coupling or a Hubbard U.", "caveats": ["r²SCAN can make the volume of a compound of divalent Eu 5% too small. It also binds trivalent Eu too weakly, by about 0.6 eV for each Eu atom beyond its usual error, in our test against measurement."]}, "notes": ["r²SCAN can make the volume of a compound of divalent Eu 5% too small. It also binds trivalent Eu too weakly, by about 0.6 eV for each Eu atom beyond its usual error, in our test against measurement."], "values": {"volume_Å3_per_atom": 19.39, "density_g_per_cm3": 5.9, "formation_energy_eV_per_atom": -0.868, "cohesive_energy_eV_per_atom": 3.44, "band_gap_eV": 0.0, "magnetic_order": "ferromagnetic", "net_spin_moment_μB_per_formula_unit": 7.0, "largest_atomic_spin_moment_μB": 6.78}, "structure": {"cell": {"a": 4.043, "c": 6.849}, "sites": [["Eu", "1a", 0, 0, 0], ["Zn", "2d", "1/3", "2/3", 0.3665], ["P", "2d", "1/3", "2/3", 0.7315]], "relaxed_in": "r²SCAN+rVV10", "starting_structure": "a calculated one from the Materials Project", "before_relaxation": {"space_group": "P-3m1", "cell": {"a": 4.064, "c": 6.911}, "sites": [["Eu", "1a", 0, 0, 0], ["Zn", "2d", "1/3", "2/3", 0.3659], ["P", "2d", "1/3", "2/3", 0.7298]]}}, "notes_on_the_results": {"notes": ["Relaxed EuZn₂P₂: space group P-3m1, 5 atoms in the primitive cell, 19.39 Å³ per atom, 5.90 g/cm³", "Neighbours: Eu has 6 P at 2.97 Å and 6 Zn at 3.43 Å [EuP₆ octahedron, angles 86 to 94°]. Zn has 4 P (3 at 2.43 and 1 at 2.50 Å), 3 Zn at 2.97 Å and 3 Eu at 3.43 Å [ZnP₄ tetrahedron, angles 106 to 113°]. P has 4 Zn (3 at 2.43 and 1 at 2.50 Å) and 3 Eu at 2.97 Å.", "Formation energy: −0.868 eV per atom, from distorted bcc Eu (space group Cmme, antiferromagnetic in r²SCAN+rVV10), hcp Zn (space group P6_3/mmc) and black P (space group Cmce; measured enthalpies usually start from red P or else from white P, which lies higher).", "Magnetism: ferromagnetic, with a net moment of 7.00 μB per formula unit (μ₀M = 0.841 T). The moments within atomic spheres, whose radii are about 0.4 of each atom's shortest bond and so grow with it, are Eu 6.78 μB.", "This is the lowest state found from seven collinear starts. On the structure relaxed from parallel spins, rougher runs with fewer k-points give the states these energies in meV per Eu, by the share of Eu–Eu pairs that are opposed: parallel, 0; none at 4.04 Å, all at 6.85 Å and none at 7.00 Å, +5.3; 1/3 at 4.04 Å, none at 6.85 Å and 2/3 at 7.00 Å, +18.2; 2/3 at 4.04 Å, none at 6.85 Å and 2/3 at 7.00 Å, +26. With the full k-points, and relaxed only where that promised a gain, the best other state lies 4.5 meV per Eu higher. The list leaves out further states, from +26 up.", "Band gap (r²SCAN+rVV10): none, as the valence and conduction bands overlap, by at least 0.35 eV. The density of states at the Fermi level, averaged over about 0.1 eV, is 0.15 per eV per atom. Its spin polarisation is 100%, in favour of the majority spin. It is a half-metal: the minority spin has a gap of 1.10 eV, with the Fermi level 0.95 eV above the gap's lower edge. But r²SCAN puts europium's filled 4f states too high, which often closes a gap, and makes what is said of the two spins unreliable. The electrons here nearly fill whole bands, so the real crystal may well be a semiconductor."], "on_the_method": {"caveats": ["The density of states at the Fermi level, averaged over about 0.1 eV, is 0.15 per eV per atom. Its spin polarisation is 100%, in favour of the majority spin. It is a half-metal: the minority spin has a gap of 1.10 eV, with the Fermi level 0.95 eV above the gap's lower edge. But r²SCAN puts europium's filled 4f states too high, which often closes a gap, and makes what is said of the two spins unreliable."]}}, "run_times": {"this_calculation": ["r²SCAN+rVV10 single point, 6 runs (spin-polarised): from 6 s (5 atoms, 144 k-points) to 9 s (5 atoms, 500 k-points, light settings) on 4 vCPUs (AMD EPYC), summing to 49 s.", "r²SCAN+rVV10 single point, 8 runs (spin-polarised): from 6 s (10 atoms, 250 k-points, light settings) to 14 s (20 atoms, 144 k-points, light settings) on 16 vCPUs, summing to 75 s.", "r²SCAN+rVV10 relaxation (5 atoms, 450 k-points, spin-polarised, 4 steps): 10 s on 16 vCPUs (AMD EPYC).", "r²SCAN+rVV10 single point with band energies, 4 runs (5 atoms, 1,176 k-points, spin-polarised): from 5 s (bands at 1 k-point) to 14 s (bands at 916 k-points) on 16 vCPUs (AMD EPYC), summing to 38 s.", "Together these used 36 vCPU-minutes."]}}